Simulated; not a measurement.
{"formula": "Sc2Ti4Sn3N3", "space_group": "C2/c", "property": "relaxed structure and formation energy", "method": {"name": "r²SCAN", "program": "dft", "known_error": "On compounds other than oxides and halides in our tests, it missed measured formation enthalpies by 0.06 eV per atom and volumes by 1.6% on average. Its competing phases and elements may have used any of our builds. Put on one zero, their energies agreed within 0.13 meV per atom in nine of ten, but about one magnetic run in fifty ended in another state."}, "notes": ["A learned potential took the relaxation's first steps, and DFT finished it. No distortion of lower symmetry was looked for, except any that an order of spins or orbitals brings, so the crystal may be unstable against one.", "The values with spin–orbit coupling rest on a further run, with no atom moved. All the others leave it out.", "The hull is built from a list of measured and predicted phases of these elements, in the same method. Most of those were relaxed by a learned potential and then loosely by DFT, which in a few left the potential's cell as it was.", "In our tests the cohesive energies of 22 transition metals missed by 0.4 eV per atom on average, and a compound carries its elements' errors in proportion.", "The states at the Fermi level are averaged over about 0.1 eV.", "A label such as Ti1 counts that element's sites, in the structure's order.", "Our list of phases has no other structure of this formula, so none was compared."], "structure": {"cell": {"a": 9.57, "b": 5.533, "c": 14.119, "beta": 103.07}, "sites": [["Sc", "8f", 0.052, 0.0814, 0.9124], ["Ti", "8f", 0.1087, 0.4145, 0.0765], ["Ti", "8f", 0.2254, 0.4182, 0.4236], ["Sn", "4e", 0, 0.5619, 0.25], ["Sn", "8f", 0.1779, 0.0938, 0.2506], ["N", "4c", 0.25, 0.25, 0], ["N", "8f", 0.085, 0.2536, 0.5001]], "relaxed_in": "r²SCAN", "before_relaxation": {"source": "a calculated one from the Open Quantum Materials Database", "space_group": "C2/c", "cell": {"a": 9.586, "b": 5.542, "c": 14.151, "beta": 103.1}, "sites": [["Sc", "8f", 0.0523, 0.0817, 0.9125], ["Ti", "8f", 0.1091, 0.4149, 0.0767], ["Ti", "8f", 0.225, 0.4179, 0.4232], ["Sn", "4e", 0, 0.5622, 0.25], ["Sn", "8f", 0.1775, 0.0937, 0.2506], ["N", "4c", 0.25, 0.25, 0], ["N", "8f", 0.0846, 0.2531, 0.5]]}}, "values": {"formation_energy_eV_per_atom": -1.24, "energy_above_hull_meV_per_atom": 38, "cohesive_energy_eV_per_atom": 5.49, "band_gap_eV": 0.0, "states_at_fermi_level_per_eV_per_atom": 0.55, "unenhanced_sommerfeld_coefficient_mJ_per_K2_per_mol_of_atoms": 1.3, "density_g_per_cm3": 6.2, "volume_Å3_per_atom": 15.17, "magnetic_order": "none", "formation_energy_with_spin_orbit_eV_per_atom": -1.24, "band_gap_with_spin_orbit_eV": 0.0, "states_at_fermi_level_with_spin_orbit_per_eV_per_atom": 0.55, "dimensions_of_bonding": 3, "is_polar": false, "nearest_neighbours_Å": {"Ti–N": 2.11, "Sc–N": 2.21, "Sc–Sn": 2.96}, "neighbours": {"Sc": "3 N (2 at 2.21 and 1 at 2.22 Å), 8 Ti at 2.91 to 3.22 Å, 3 Sn (1 at 2.96 and 2 at 2.98 Å) and 1 Sc at 3.01 Å", "Ti1 and Ti2": "3 N at 2.11 to 2.12 Å, 5 Ti (2 at 2.80 to 2.81 and 3 at 3.17 to 3.21 Å), 4 Sc at 2.91 to 3.22 Å and 3 Sn at 2.98 Å", "Sn1 and Sn2": "2 Sc at 2.96 to 2.98 Å, 4 Ti at 2.98 Å and 6 Sn at 3.09 to 3.40 Å", "N1 and N2": "4 Ti at 2.11 to 2.12 Å and 2 Sc at 2.21 to 2.22 Å [NTi₄Sc₂ octahedron, angles 83 to 99°]"}, "lowest_mixture_of_other_formulas": [{"formula": "Ti6N5", "space_group": "C2/m", "share_of_atoms": 0.55, "formation_energy_eV_per_atom": -1.854, "structure_is_from": "Alexandria"}, {"formula": "ScSn", "space_group": "I4_1/amd", "share_of_atoms": 0.267, "formation_energy_eV_per_atom": -0.695, "structure_is_by_analogy": true}, {"formula": "ScSn2", "space_group": "I4_1/amd", "share_of_atoms": 0.1, "formation_energy_eV_per_atom": -0.473, "structure_is_from": "the Materials Project"}, {"formula": "Ti2Sn3", "space_group": "Cmce", "share_of_atoms": 0.083, "formation_energy_eV_per_atom": -0.303, "structure_is_from": "the Materials Project"}], "energy_above_that_mixture_meV_per_atom": 38}, "notes_on_the_results": {"notes": ["Through its 3 N, Sc shares edges with 1 Sc and 2 Ti, and corners with 1 Sc (Sc–N–Sc 180°) and 8 Ti. Through its 3 N, each Ti shares edges with 1 Sc and 2 Ti, and corners with 4 Sc and 5 Ti (Ti–N–Ti 97 to 180°). That count leaves out Sn.", "The formation energy is relative to hcp Sc (ferromagnetic in r²SCAN, unlike the real metal; the moments lower that metal by about 40 meV per Sc atom), ω-Ti (lower in r²SCAN than its usual form), grey Sn and N₂ molecules.", "No lower state came from starting with parallel or opposed spins."]}, "run_times": {"relaxation_and_ground_state": ["The learned potential PET-MAD, first guess at the structure, which DFT may not use (24 atoms): 14 s on 4 vCPUs (AMD EPYC).", "r²SCAN single point, 14 runs: from 8 s (24 atoms, 96 k-points, light settings) to 33 s (24 atoms, 90 k-points, spin-polarised, light settings) on 16 vCPUs, summing to 4.5 min.", "r²SCAN relaxation (24 atoms, 120 k-points, 5 steps): 21 s on 16 vCPUs (AMD EPYC).", "r²SCAN single point with band energies (24 atoms, 144 k-points, bands at 164 k-points): 37 s on 16 vCPUs (AMD EPYC).", "r²SCAN single point with density of states (24 atoms, 54 k-points, 432-point k-mesh for the density of states): 23 s on 16 vCPUs (AMD EPYC).", "r²SCAN+SOC single point with density of states (24 atoms, 54 k-points, 432-point k-mesh for the density of states): 63 s on 16 vCPUs (AMD EPYC).", "Together these used 1.9 vCPU-hours."]}}